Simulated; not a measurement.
{"formula": "Zr3S4", "space_group": "Cmmm", "property": "relaxed structure and formation energy", "method": {"name": "r²SCAN", "program": "dft", "known_error": "On compounds other than oxides and halides in our tests, it missed measured formation enthalpies by 0.06 eV per atom and volumes by 1.6% on average. Its competing phases and elements may have used one too. Put on one zero, their energies agreed within 0.13 meV per atom in nine of ten, but about one magnetic run in fifty ended in another state."}, "notes": ["A learned potential took the relaxation's first steps, and DFT finished it. No distortion of lower symmetry was looked for, except any that an order of spins or orbitals brings, so the crystal may be unstable against one.", "The hull is built from a list of measured and predicted phases of these elements, in the same method. Most of those were relaxed by a learned potential and then loosely by DFT, which in a few left the potential's cell as it was.", "In our tests the cohesive energies of 22 transition metals missed by 0.4 eV per atom on average, and a compound carries its elements' errors in proportion.", "The states at the Fermi level are averaged over about 0.1 eV.", "A label such as Zr1 counts that element's sites, in the structure's order.", "The formation energy is relative to ω-Zr (lower in r²SCAN than its usual form) and orthorhombic S₈.", "The relaxed crystal is itself among the listed phases, one from the Materials Project."], "structure": {"cell": {"a": 7.351, "b": 10.202, "c": 3.675}, "sites": [["Zr", "2a", 0, 0, 0], ["Zr", "4f", 0.25, 0.25, 0.5], ["S", "4h", 0.2528, 0, 0.5], ["S", "4i", 0, 0.26, 0]], "relaxed_in": "r²SCAN", "before_relaxation": {"source": "a calculated one from the Materials Project", "space_group": "Cmmm", "cell": {"a": 7.345, "b": 10.204, "c": 3.673}, "sites": [["Zr", "2a", 0, 0, 0], ["Zr", "4f", 0.25, 0.25, 0.5], ["S", "4h", 0.2531, 0, 0.5], ["S", "4i", 0, 0.2601, 0]]}}, "values": {"formation_energy_eV_per_atom": -1.81, "energy_above_hull_meV_per_atom": 54, "cohesive_energy_eV_per_atom": 5.94, "band_gap_eV": 0.0, "states_at_fermi_level_per_eV_per_atom": 0.48, "unenhanced_sommerfeld_coefficient_mJ_per_K2_per_mol_of_atoms": 1.12, "density_g_per_cm3": 4.84, "volume_Å3_per_atom": 19.69, "magnetic_order": "none", "dimensions_of_bonding": 3, "is_polar": false, "nearest_neighbours_Å": {"Zr–S": 2.55}, "neighbours": {"Zr1": "6 S (4 at 2.61 and 2 at 2.65 Å) [ZrS₆ octahedron]", "Zr2": "6 S (2 at 2.55 and 4 at 2.60 Å) [ZrS₆ octahedron]", "S1": "4 Zr (2 at 2.55 and 2 at 2.61 Å)", "S2": "5 Zr (4 at 2.60 and 1 at 2.65 Å)"}, "shortest_distances_of_other_pairs_Å": {"Zr–Zr": 3.64}, "lowest_mixture_of_other_formulas": [{"formula": "Zr2S3", "space_group": "C2/m", "share_of_atoms": 0.714, "formation_energy_eV_per_atom": -1.866, "structure_is_by_analogy": true}, {"formula": "ZrS", "space_group": "P-6m2", "share_of_atoms": 0.286, "formation_energy_eV_per_atom": -1.859, "structure_is_by_analogy": true}], "energy_above_that_mixture_meV_per_atom": 54}, "notes_on_the_results": {"notes": ["Another structure of this formula, one from the Materials Project in space group P-1, lies 19 meV per atom below the crystal. That structure has a formation energy of −1.829 eV per atom and 19.9 Å³ per atom, and is listed with 56 atoms in its primitive cell. On its own mesh of k-points, that structure's gap is zero in r²SCAN.", "No lower state came from starting with parallel or opposed spins."]}, "run_times": {"relaxation_and_ground_state": ["r²SCAN single point, 11 runs: from 6 s (7 atoms, 250 k-points, light settings) to 13 s (14 atoms, 120 k-points, spin-polarised, light settings) on 4 vCPUs (AMD EPYC), summing to 90 s.", "r²SCAN single point, 4 runs (14 atoms, spin-polarised, light settings): from 8 s (128 k-points) to 13 s (160 k-points) on 16 vCPUs, summing to 38 s.", "r²SCAN relaxation (7 atoms, 250 k-points, 5 steps): 11 s on 4 vCPUs (AMD EPYC).", "r²SCAN relaxation (7 atoms, 672 k-points, 4 steps): 7 s on 16 vCPUs (AMD EPYC).", "r²SCAN single point with band energies (7 atoms, 336 k-points, bands at 272 k-points): 9 s on 16 vCPUs (AMD EPYC).", "Together these used 21 vCPU-minutes."]}}